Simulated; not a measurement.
{"material": "amorphous Al₀.₇Si₀.₃O₀.₆₆N₀.₆₆ on GaN", "family": "amorphous insulators on GaN and silicon carbide", "design": {"channel": "GaN", "host": "Al", "guest": "Si", "share": 0.3, "nitrogen": 0.5}, "what": "one cell of amorphous Al₀.₇Si₀.₃O₀.₆₆N₀.₆₆", "formula": "Al39N37O37Si17", "method": "Quenched from the melt with the learned potential PET-MAD, which also gave the vibrations, and relaxed with its cell in r²SCAN (our DFT code). The gap with vibrations is from one snapshot, so its difference from the gap at rest is noisy. A gap is at Γ. It passes over one filled level for every 20 anions, and up to as many empty ones that are spread over fewer than ten atoms. Our DFT code is version 0.2.0, and VASP is version 6.6.1, in our patched build r10. PET-MAD gives forces in two ways, as the gradient of its energy and by a quicker direct prediction, which needn't agree with it. This cell was quenched with the gradient, and the glasses in the method's own check against measurements with the direct forces. The optical permittivity is from r²SCAN in VASP.", "check_against_measurements": {"summary": "Barriers for holes were compared with 18 photoemission values from three groups, mostly of simple oxides on GaN. A change of insulator within one group's values was 0.63 eV off, against 1.03 eV for predicting no change, but among the metal oxides alone it was hardly better than predicting no change. Barriers for electrons failed the same check (1.6 eV off, no better than no change), and oxynitrides, the interface's own dipole and the other properties are unchecked.", "properties": {"barrier for holes": {"bar": "missed, with an error in a change of 0.63 eV, where 0.5 was allowed and predicting no change gives 1.03", "least_change_taken_as_resolved": "0.65 eV"}}, "failed": {"barrier for electrons": "an error in a change of 1.63 eV, against a bar of 0.50 and 1.60 for predicting no change"}}, "known_limit": "Against 12 measured cases on GaN and SiC, ten of this method's conduction edges were within about 0.8 eV, as often high as low. MgO's was about 3 eV too low, and that of an oxide of Al and Ti 1.5 eV too high. So a change in the barrier for electrons between insulators was no better than predicting none.", "caveats": ["By our own rule, a cell is partly crystallised if its cations' strongest Bragg peak is over half a perfect crystal's. Glassy ones have 0.15 to 0.4 of it, and some lie between.", "The hybrid's gaps of these glasses can miss those of real films by about 2 eV either way. Silica's is 9.9 eV against a measured 8.9 (Afanas'ev and Stesmans, 2000), and MgO's barriers on GaN are 2.3 eV for holes and 0.1 for electrons, against a measured 1.2 and 2.8 (Supardan and colleagues, 2019)."], "quench_ps": 14.1, "partly_crystallised": false, "density_g_cm3": 2.853, "optical_permittivity_zz": 3.27, "gap_ev": {"r2scan": 3.317, "hse06": 4.183, "dielectric_dependent_pbe0": 5.401, "dielectric_dependent_pbe0_with_vibrations": 4.99}, "cations": {"Al": {"anions_around": 4.154, "median_bond_angstrom": 1.847}, "Si": {"anions_around": 3.941, "median_bond_angstrom": 1.699}}, "largest_force_left_ev_angstrom": 0.027, "structure_from_learned_potential": {"lattice_angstrom": [[11.552, 0.0, 0.0], [0.0, 11.552, 0.0], [0.0, 0.0, 11.552]], "sites_fractional": [["N", 0.9282, 0.9232, 0.2265], ["N", 0.2599, 0.4778, 0.0722], ["Al", 0.2154, 0.7084, 0.5781], ["N", 0.622, 0.3469, 0.1317], ["O", 0.8766, 0.5103, 0.8902], ["Al", 0.1269, 0.9494, 0.4918], ["O", 0.1711, 0.2244, 0.6314], ["O", 0.058, 0.4287, 0.7217], ["N", 0.8404, 0.3336, 0.276], ["Al", 0.058, 0.9723, 0.8743], ["O", 0.151, 0.8247, 0.1402], ["Al", 0.8274, 0.7105, 0.2633], ["O", 0.6265, 0.2134, 0.7404], ["Al", 0.5887, 0.6347, 0.6613], ["O", 0.5584, 0.745, 0.7503], ["Al", 0.648, 0.179, 0.1606], ["O", 0.1756, 0.345, 0.4061], ["Al", 0.6137, 0.8063, 0.4177], ["Al", 0.8416, 0.1829, 0.4967], ["O", 0.3176, 0.0195, 0.199], ["Al", 0.7205, 0.425, 0.2397], ["Al", 0.9545, 0.3758, 0.8467], ["Al", 0.8993, 0.6331, 0.9922], ["Al", 0.0556, 0.2477, 0.0891], ["O", 0.877, 0.4903, 0.5533], ["N", 0.9599, 0.2754, 0.9678], ["Al", 0.2655, 0.0425, 0.3418], ["N", 0.1205, 0.5846, 0.5067], ["N", 0.0456, 0.6106, 0.0494], ["Si", 0.1295, 0.5214, 0.1312], ["Al", 0.223, 0.4683, 0.4767], ["N", 0.5896, 0.4294, 0.3529], ["O", 0.1339, 0.8384, 0.8953], ["N", 0.9241, 0.6882, 0.6419], ["N", 0.5787, 0.9358, 0.3214], ["N", 0.5013, 0.3048, 0.5374], ["O", 0.7603, 0.9198, 0.0602], ["N", 0.2035, 0.2105, 0.0544], ["Al", 0.4411, 0.0386, 0.8398], ["Al", 0.0602, 0.8474, 0.2636], ["Si", 0.2488, 0.1905, 0.915], ["Si", 0.7548, 0.4638, 0.8202], ["O", 0.7654, 0.815, 0.3684], ["Si", 0.8643, 0.1879, 0.2558], ["Si", 0.75, 0.7906, 0.0031], ["Al", 0.6308, 0.9495, 0.6425], ["Al", 0.8707, 0.801, 0.7528], ["N", 0.8484, 0.7553, 0.8982], ["O", 0.3616, 0.527, 0.431], ["N", 0.1051, 0.3786, 0.1718], ["N", 0.5351, 0.077, 0.1197], ["O", 0.6482, 0.4606, 0.9055], ["N", 0.4811, 0.572, 0.0824], ["Si", 0.0549, 0.5993, 0.3669], ["Al", 0.2794, 0.7842, 0.8533], ["Si", 0.6084, 0.307, 0.436], ["O", 0.3927, 0.0317, 0.4311], ["O", 0.261, 0.68, 0.7263], ["O", 0.391, 0.513, 0.8748], ["O", 0.6123, 0.8003, 0.9598], ["Si", 0.2516, 0.3385, 0.1241], ["N", 0.8189, 0.3437, 0.7671], ["Si", 0.8755, 0.9852, 0.1069], ["N", 0.7736, 0.8892, 0.6576], ["Al", 0.868, 0.3935, 0.435], ["Al", 0.3792, 0.1354, 0.1031], ["Si", 0.3874, 0.6702, 0.3893], ["N", 0.2244, 0.3083, 0.8384], ["Si", 0.5261, 0.9547, 0.1911], ["Si", 0.8816, 0.9871, 0.6379], ["N", 0.8114, 0.1026, 0.3627], ["Al", 0.7938, 0.6091, 0.5953], ["O", 0.5364, 0.8715, 0.5457], ["O", 0.1479, 0.5825, 0.2635], ["N", 0.9643, 0.0321, 0.9947], ["O", 0.7593, 0.5683, 0.3027], ["O", 0.1098, 0.8114, 0.5637], ["N", 0.7934, 0.6906, 0.1064], ["N", 0.3965, 0.8853, 0.8508], ["N", 0.9506, 0.9476, 0.504], ["Si", 0.5359, 0.8397, 0.8473], ["N", 0.8397, 0.1279, 0.6454], ["Al", 0.3819, 0.9051, 0.5256], ["Al", 0.8524, 0.9516, 0.3649], ["Al", 0.6304, 0.5778, 0.3886], ["Al", 0.2479, 0.0961, 0.689], ["O", 0.9785, 0.4818, 0.3571], ["N", 0.9694, 0.2733, 0.4607], ["N", 0.2765, 0.4363, 0.6296], ["O", 0.1749, 0.0761, 0.8295], ["O", 0.2515, 0.9719, 0.5996], ["Al", 0.573, 0.4581, 0.0301], ["Al", 0.1406, 0.7352, 0.0177], ["N", 0.6629, 0.655, 0.5224], ["Al", 0.1132, 0.2313, 0.4893], ["O", 0.581, 0.9708, 0.7903], ["N", 0.5281, 0.6854, 0.3351], ["Al", 0.0309, 0.339, 0.3077], ["O", 0.7402, 0.3076, 0.4928], ["N", 0.1877, 0.9014, 0.3465], ["O", 0.7155, 0.5594, 0.7207], ["Al", 0.503, 0.3314, 0.2469], ["Al", 0.9682, 0.7833, 0.5157], ["O", 0.4007, 0.1153, 0.7047], ["Al", 0.3419, 0.5468, 0.7396], ["O", 0.97, 0.939, 0.7469], ["O", 0.47, 0.5444, 0.652], ["Si", 0.3537, 0.5673, 0.0001], ["O", 0.7841, 0.1386, 0.8761], ["O", 0.4466, 0.8446, 0.1464], ["Si", 0.1869, 0.3487, 0.7117], ["O", 0.0071, 0.1908, 0.2284], ["Al", 0.2839, 0.8557, 0.2144], ["Si", 0.7652, 0.207, 0.7521], ["Si", 0.8778, 0.1556, 0.9772], ["O", 0.3302, 0.707, 0.2615], ["Al", 0.5227, 0.1873, 0.6388], ["N", 0.3423, 0.7523, 0.4982], ["N", 0.9781, 0.7238, 0.3541], ["Al", 0.5459, 0.0669, 0.4036], ["Al", 0.0062, 0.5436, 0.6196], ["N", 0.8085, 0.1336, 0.1221], ["N", 0.3814, 0.1365, 0.943], ["O", 0.1594, 0.1008, 0.4354], ["Al", 0.4697, 0.6927, 0.1807], ["O", 0.5956, 0.0786, 0.5535], ["N", 0.5802, 0.2056, 0.3275], ["N", 0.3678, 0.2809, 0.1907], ["N", 0.2871, 0.694, 0.9815], ["Al", 0.4256, 0.4359, 0.5564]]}, "structure_after_r2scan": {"lattice_angstrom": [[11.685, 0.092, -0.005], [0.092, 11.531, 0.008], [-0.005, 0.008, 11.406]], "sites_fractional": [["N", 0.929, 0.9251, 0.2269], ["N", 0.2605, 0.4755, 0.0745], ["Al", 0.2167, 0.7081, 0.5793], ["N", 0.6191, 0.344, 0.1287], ["O", 0.8779, 0.5098, 0.89], ["Al", 0.1266, 0.9496, 0.4932], ["O", 0.1714, 0.2257, 0.6313], ["O", 0.0578, 0.4283, 0.7201], ["N", 0.8403, 0.3364, 0.2717], ["Al", 0.0587, 0.9728, 0.8735], ["O", 0.1493, 0.8258, 0.1387], ["Al", 0.8278, 0.7069, 0.2678], ["O", 0.6277, 0.2148, 0.7399], ["Al", 0.5884, 0.6322, 0.6619], ["O", 0.5594, 0.7413, 0.7538], ["Al", 0.6458, 0.1775, 0.1598], ["O", 0.1737, 0.3461, 0.4059], ["Al", 0.6147, 0.8047, 0.4201], ["Al", 0.8436, 0.1884, 0.4957], ["O", 0.3153, 0.0177, 0.1978], ["Al", 0.717, 0.424, 0.236], ["Al", 0.9543, 0.3742, 0.8438], ["Al", 0.9003, 0.6317, 0.9945], ["Al", 0.0556, 0.2489, 0.0883], ["O", 0.8775, 0.4962, 0.5498], ["N", 0.9608, 0.273, 0.9651], ["Al", 0.2632, 0.0422, 0.3419], ["N", 0.1206, 0.585, 0.5074], ["N", 0.0473, 0.611, 0.0487], ["Si", 0.1309, 0.5212, 0.1317], ["Al", 0.224, 0.4683, 0.4749], ["N", 0.5878, 0.4296, 0.3503], ["O", 0.1359, 0.8387, 0.8932], ["N", 0.9244, 0.6903, 0.643], ["N", 0.5815, 0.9345, 0.3214], ["N", 0.502, 0.304, 0.5362], ["O", 0.7607, 0.9193, 0.063], ["N", 0.2017, 0.2084, 0.0571], ["Al", 0.4404, 0.0361, 0.8405], ["Al", 0.0599, 0.8488, 0.2634], ["Si", 0.2469, 0.1885, 0.9167], ["Si", 0.7573, 0.4652, 0.8199], ["O", 0.7666, 0.8149, 0.3708], ["Si", 0.8643, 0.1895, 0.2539], ["Si", 0.7512, 0.7894, 0.0065], ["Al", 0.6302, 0.9491, 0.643], ["Al", 0.8707, 0.8031, 0.7547], ["N", 0.8494, 0.7556, 0.9011], ["O", 0.3609, 0.5278, 0.43], ["N", 0.1042, 0.3793, 0.171], ["N", 0.535, 0.0755, 0.1188], ["O", 0.6511, 0.4631, 0.9049], ["N", 0.4796, 0.569, 0.0845], ["Si", 0.0555, 0.5996, 0.3665], ["Al", 0.2816, 0.7837, 0.8546], ["Si", 0.6086, 0.3065, 0.4345], ["O", 0.3917, 0.0307, 0.4294], ["O", 0.2641, 0.6779, 0.728], ["O", 0.394, 0.5064, 0.8782], ["O", 0.6145, 0.7995, 0.9634], ["Si", 0.2504, 0.3357, 0.1259], ["N", 0.8193, 0.3445, 0.7648], ["Si", 0.875, 0.9852, 0.1059], ["N", 0.7738, 0.8922, 0.6578], ["Al", 0.8648, 0.4003, 0.4301], ["Al", 0.3797, 0.1328, 0.1043], ["Si", 0.3878, 0.6715, 0.3891], ["N", 0.2236, 0.3081, 0.8404], ["Si", 0.5292, 0.9519, 0.1892], ["Si", 0.8808, 0.9883, 0.6371], ["N", 0.8141, 0.1054, 0.363], ["Al", 0.794, 0.6151, 0.5947], ["O", 0.5348, 0.8712, 0.5478], ["O", 0.151, 0.5819, 0.2652], ["N", 0.9632, 0.0304, 0.9932], ["O", 0.7588, 0.5648, 0.3076], ["O", 0.111, 0.8115, 0.5663], ["N", 0.7945, 0.6877, 0.1099], ["N", 0.3979, 0.8829, 0.8528], ["N", 0.9513, 0.9475, 0.5041], ["Si", 0.5364, 0.8376, 0.85], ["N", 0.8411, 0.1302, 0.6445], ["Al", 0.3822, 0.905, 0.5273], ["Al", 0.8514, 0.9525, 0.3653], ["Al", 0.6287, 0.5769, 0.3893], ["Al", 0.2494, 0.0973, 0.6888], ["O", 0.9779, 0.4855, 0.3518], ["N", 0.9682, 0.2792, 0.4602], ["N", 0.2786, 0.4358, 0.6304], ["O", 0.1739, 0.0769, 0.8293], ["O", 0.2517, 0.9717, 0.6003], ["Al", 0.5698, 0.4557, 0.0256], ["Al", 0.1401, 0.7349, 0.0162], ["N", 0.6617, 0.6582, 0.5221], ["Al", 0.1108, 0.2335, 0.4889], ["O", 0.5796, 0.9687, 0.7923], ["N", 0.5265, 0.6856, 0.3353], ["Al", 0.0282, 0.3403, 0.3069], ["O", 0.7397, 0.312, 0.4908], ["N", 0.1863, 0.9021, 0.3465], ["O", 0.7179, 0.5613, 0.7197], ["Al", 0.501, 0.3317, 0.2449], ["Al", 0.9712, 0.7841, 0.5173], ["O", 0.4009, 0.1147, 0.7035], ["Al", 0.3453, 0.5442, 0.7419], ["O", 0.9685, 0.9393, 0.7477], ["O", 0.4718, 0.542, 0.6524], ["Si", 0.3533, 0.5642, 0.0033], ["O", 0.7841, 0.1396, 0.8757], ["O", 0.4493, 0.8445, 0.1448], ["Si", 0.1877, 0.3498, 0.7121], ["O", 0.0054, 0.1926, 0.2274], ["Al", 0.2808, 0.857, 0.2125], ["Si", 0.7651, 0.2088, 0.751], ["Si", 0.8785, 0.1554, 0.9759], ["O", 0.3301, 0.7089, 0.2598], ["Al", 0.5229, 0.1869, 0.6399], ["N", 0.3422, 0.7531, 0.4994], ["N", 0.9788, 0.7249, 0.3546], ["Al", 0.5432, 0.0667, 0.4023], ["Al", 0.0052, 0.545, 0.6189], ["N", 0.8078, 0.1343, 0.1202], ["N", 0.3783, 0.1337, 0.9431], ["O", 0.1572, 0.1016, 0.436], ["Al", 0.4681, 0.6929, 0.1795], ["O", 0.5947, 0.0779, 0.5531], ["N", 0.5816, 0.2047, 0.3258], ["N", 0.3674, 0.278, 0.1916], ["N", 0.2862, 0.6915, 0.9831], ["Al", 0.4262, 0.4357, 0.5549]]}, "run_times": ["r²SCAN and HSE06 on the channel's crystal in our DFT code (4 atoms): 11 s on 16 vCPUs (Intel Xeon).", "melt and quench of the insulator on the channel with PET-MAD, 10 runs (314 atoms): 701 to 1,709 s each on 16 vCPUs (AMD EPYC, Intel Xeon).", "r²SCAN relaxation of the stack in our DFT code, 10 runs (404 atoms): 307 to 1,190 s each on 16 vCPUs (AMD EPYC, Intel Xeon).", "melt, quench and vibrations of the glass with PET-MAD, on its energy's gradient, 6 runs (130 atoms): 3,216 to 4,868 s each on 4 vCPUs (AMD EPYC, Intel Xeon).", "r²SCAN relaxation of the glass in our DFT code, 6 runs (130 atoms): 76 to 202 s each on 16 vCPUs (AMD EPYC, Intel Xeon).", "levels of the glass in our DFT code, once with HSE06 and twice with dielectric-dependent PBE0, 6 runs (130 atoms): 137 to 307 s each on 16 vCPUs (AMD EPYC, Intel Xeon)."]}